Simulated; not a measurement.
{"formula": "Co2HfAl", "space_group": "Fm-3m", "property": "relaxed structure and formation energy", "method": {"name": "r²SCAN", "program": "dft", "known_error": "On magnetic metals in our tests, it missed measured formation enthalpies by 0.08 eV per atom and volumes by 2% on average."}, "notes": ["A learned potential took the relaxation's first steps, and DFT finished it. No distortion of lower symmetry was looked for, except any that an order of spins or orbitals brings, so the crystal may be unstable against one.", "The values with spin–orbit coupling rest on a further run, with no atom moved and the spins started along c. All the others leave it out.", "The hull is built from a list of measured and predicted phases of these elements, in the same method. Most of those were relaxed by a learned potential and then loosely by DFT, which in a few left the potential's cell as it was.", "In our tests the cohesive energies of 22 transition metals missed by 0.4 eV per atom on average, and a compound carries its elements' errors in proportion.", "The states at the Fermi level are averaged over about 0.1 eV.", "The formation energy is relative to ferromagnetic fcc Co (lower in r²SCAN than its usual form), hcp Hf and fcc Al.", "Our list of phases has no other structure of this formula, so none was compared.", "r²SCAN puts the magnetic metals Cr, Fe and Co too low in energy beside many of their compounds, so one that has been made can seem unstable, most of all where that element is among its competing phases. In our tests, the formation energies of CoSb, Co₂P, Zr₂Co, HfCo₂, FeGe, FeSi and Cr₃Si lay about 0.1 to 0.2 eV per atom above measured ones, but those of Pt's alloys with Cr or Fe (CrPt₃, FePt, FePt₃ and Fe₃Pt) lay about as far below.", "r²SCAN can give a metal moments that are too large, or that the real one lacks, and can choose the wrong order."], "caution": "Some of these results are doubtful; see the notes after them.", "values": {"formation_energy_eV_per_atom": -0.554, "energy_above_hull_meV_per_atom": 0, "cohesive_energy_eV_per_atom": 5.41, "band_gap_eV": 0.0, "states_at_fermi_level_per_eV_per_atom": 0.23, "unenhanced_sommerfeld_coefficient_mJ_per_K2_per_mol_of_atoms": 0.54, "density_g_per_cm3": 9.8, "volume_Å3_per_atom": 13.7, "magnetic_order": "antiferromagnetic", "kind_of_order_is_decided_in_this_method": true, "net_moment_μB_per_formula_unit": 0.0, "formation_energy_with_spin_orbit_eV_per_atom": -0.558, "band_gap_with_spin_orbit_eV": 0.0, "states_at_fermi_level_with_spin_orbit_per_eV_per_atom": 0.23, "dimensions_of_bonding": 3, "is_polar": false, "nearest_neighbours_Å": {"Co–Al": 2.61, "Co–Hf": 2.61}, "neighbours": {"Co": "4 Hf at 2.61 Å, 4 Al at 2.61 Å and 6 Co at 3.01 Å", "Hf": "8 Co at 2.61 Å and 6 Al at 3.01 Å", "Al": "8 Co at 2.61 Å and 6 Hf at 3.01 Å"}, "lowest_mixture_of_other_formulas": [{"formula": "CoAl", "space_group": "Pm-3m", "share_of_atoms": 0.5, "formation_energy_eV_per_atom": -0.537, "structure_is_from": "the Materials Project"}, {"formula": "HfCo", "space_group": "Pm-3m", "share_of_atoms": 0.5, "formation_energy_eV_per_atom": -0.412, "structure_is_from": "the Materials Project"}], "energy_above_that_mixture_meV_per_atom": -79}, "measured": ["Measured: saturation moment per atom 0.205 μB."], "structure": {"cell": {"a": 6.029}, "sites": [["Co", "8c", 0.25, 0.25, 0.25], ["Hf", "4a", 0, 0, 0], ["Al", "4b", 0.5, 0.5, 0.5]], "relaxed_in": "r²SCAN", "before_relaxation": {"source": "a calculated one from the Materials Project", "space_group": "Fm-3m", "cell": {"a": 5.991}, "sites": [["Co", "8c", 0.25, 0.25, 0.25], ["Hf", "4a", 0, 0, 0], ["Al", "4b", 0.5, 0.5, 0.5]]}}, "notes_on_the_results": {"notes": ["The relaxed crystal is itself among the listed phases, one from the Materials Project, and the Materials Project or the COD lists a sample in its space group.", "In its magnetic order, a distortion strains the crystal by up to 2.1%, which is averaged out in the structure that is given."]}, "run_times": {"relaxation_and_ground_state": ["r²SCAN single point, 11 runs: from 4 s (4 atoms, 9×9×9 k-mesh, light settings) to 93 s (8 atoms, 768 k-points, spin-polarised) on 4 vCPUs, summing to 4.5 min.", "r²SCAN relaxation (4 atoms, 9×9×9 k-mesh, spin-polarised, 4 steps): 17 s on 4 vCPUs (AMD EPYC).", "r²SCAN relaxation, 2 runs (spin-polarised): 10 s (4 atoms, 16×16×16 k-mesh, 2 steps) and 26 s (8 atoms, 360 k-points, 5 steps) on 16 vCPUs (AMD EPYC).", "r²SCAN single point with band energies (8 atoms, 768 k-points, bands at 207 k-points, spin-polarised): 19 s on 16 vCPUs (AMD EPYC).", "r²SCAN single point with density of states (8 atoms, 245 k-points, 1,960-point k-mesh for the density of states, spin-polarised): 10 s on 16 vCPUs (AMD EPYC).", "r²SCAN+SOC single point with density of states (8 atoms, 245 k-points, 1,960-point k-mesh for the density of states): 54 s on 16 vCPUs (AMD EPYC).", "Together these used 51 vCPU-minutes."]}}